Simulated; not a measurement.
{"formula": "Hf3NiC", "space_group": "Cmcm", "property": "orbital make-up of the electronic states", "method": {"name": "r²SCAN, with Löwdin's projections of the states", "program": "our DFT code", "known_error": "In our tests on 61 crystals, our DFT code and VASP agreed within 0.05 eV on a centre and 1 point on a share nine times in ten, but another choice of orbitals often changes a share by 10 to 60% of itself, and typically moves a centre by 0.1 eV, or by 0.3 for an early metal's d and 0.7 for a metal's p."}, "notes": ["Our DFT code projects the states on free atoms' orbitals, made orthogonal by Löwdin's method, and our own script averages over energy, so counts and shares are approximate.", "A shell's centre is the mean energy of the middle 80% of its filled states, over all its element's atoms, and its marks are the means around their 10% and 90% points. Its count includes its share of the bonds, so a formally empty shell has one too.", "Energies are from the Fermi level, and states are counted down to −12 eV, or −17 for Hf 5d and C 2p. A shell may have gaps between its marks, so its centre is a mean and needn't be a level. Weight in a distant band can pull a mark far out, and the centre too.", "Densities of states are of both spins, and are converged to about 5%, except beside narrow peaks and in dips. Those at the Fermi level are averaged over about 0.1 eV, so beside a steep edge they take in its tail.", "The rest of the states lies in shells that aren't named, such as most elements' outer s, or in no orbital, as between the atoms. Most metals' empty p shells aren't projected on, so their neighbours' counts and shares take in part of that weight.", "These states are calculated without spin–orbit coupling, which would split Hf 5d."], "structure": {"cell": {"a": 3.282, "b": 11.133, "c": 8.771}, "sites": [["Hf", "4c", 0, 0.0667, 0.25], ["Hf", "8f", 0, 0.3687, 0.0648], ["Ni", "4c", 0, 0.7497, 0.25], ["C", "4a", 0, 0, 0]], "relaxed_in": "r²SCAN", "starting_structure": "a calculated one from the Alexandria database"}, "values": {"filled_shells": {"Hf 5d": {"electrons_per_atom": 3.0, "centre_eV": -2.2, "lower_mark_eV": -5.9, "upper_mark_eV": -0.3}, "Ni 3d": {"electrons_per_atom": 8.8, "centre_eV": -2.29, "lower_mark_eV": -3.0, "upper_mark_eV": -1.3}, "C 2p": {"electrons_per_atom": 3.4, "centre_eV": -3.14, "lower_mark_eV": -5.0, "upper_mark_eV": -1.4}}, "states_at_the_fermi_level_per_eV_per_atom": 0.62, "mean_states_per_eV_per_atom_in_ranges_from_the_fermi_level": {"−1.5 to 0 eV": 0.77, "−0.3 to 0 eV": 0.73, "0 to 0.3 eV": 0.45, "0 to 1.5 eV": 0.55}, "shares_at_the_fermi_level_percent": {"Hf 5d": 68, "Ni 3d": 17, "C 2p": 3, "the rest": 12}, "states_at_the_fermi_level_per_eV_per_atom_of_its_element": {"Hf 5d": 0.7, "Ni 3d": 0.51, "C 2p": 0.092}}, "ground_state": {"method": "r²SCAN", "program": "our DFT code", "energy_above_hull_meV_per_atom": 10, "magnetic_order": "none"}, "notes_on_the_results": {"notes": ["Within 1.5 eV of the Fermi level the density of states, per eV and atom and averaged over about 0.1 eV, is highest (1.00) at −0.75 eV. It stays above half of that from −1.58 to +0.08 eV, which reaches beyond those 1.5 eV. Within 1.5 eV of the Fermi level it is lowest (0.39) at +0.25 eV."]}, "run_times": {"this_property": ["Our DFT code, r²SCAN single point with density of states (10 atoms, 484 k-points, 3,528-point k-mesh for the density of states): 58 s on 16 vCPUs (AMD EPYC)."]}}